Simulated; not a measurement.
{"formula": "La6Sb2PSe3", "space_group": "C2/m", "property": "optical response and colour of a metal", "method": {"name": "r²SCAN+rVV10", "program": "dft", "known_error": "In our tests on 21 metals, its reflectance near 633 nm missed the measured one by 4 percentage points in the median, but by 19 to 28 in copper, TiN and AuAl₂, and in an earlier test by 38 in VN."}, "notes": ["The spectrum is that of independent particles, without local fields or spin–orbit coupling. The free electrons' damping isn't calculated, but taken as 0.1 eV. The transitions between bands are smeared by 0.1 eV, and their lifetimes, which would smooth peaks and dips, are left out.", "A reflectance is a flat surface's at normal incidence, and the colour is that of its mirror reflection in daylight. They and ε are means over polarisations. The film is free-standing and has that mean ε, and the sunlight is AM1.5G. The sphere is far smaller than the wavelength, and a value for a range is a mean over photon energy.", "r²SCAN+rVV10 misplaces the f levels of La, so the transitions from or to them are unreliable.", "The lowest plasmon is taken as the first energy at which ε₁ rises through zero with an ε₂ under 2, or under 5 if that zero is sharp. The strongest peak of energy loss can lie far higher."], "values": {"unscreened_plasma_energy_of_free_electrons_eV": 3.09, "least_unscreened_plasma_energy_over_polarisations_eV": 2.72, "polarisation_of_plasmon_and_onset": "in the direction in which the crystal conducts best", "lowest_plasmon_eV": 1.37, "interband_onset_eV": null, "width_of_clear_window_above_plasmon_eV": 0.31, "reflectance_percent": {"450 nm": 29, "550 nm": 28, "633 nm": 24, "650 nm": 23}, "permittivity_at_633_nm": {"ε1": 7.2, "ε2": 3.7}, "interband_ε2": {"0.5 eV": 21, "0.75 eV": 5.2, "1 eV": 2.0, "1.25 eV": 1.1, "1.5 eV": 0.78, "2 eV": 3.8, "3 eV": 6.8, "5 eV": 7.4}, "colour_CIELAB": {"L*": 60, "a*": -4, "b*": -2, "C*": 4}, "sunlight_absorbed_by_an_opaque_piece_percent": 61, "daylight_through_a_10_nm_film_percent": 55, "width_of_hyperbolic_range_eV": 0.0, "absorption_of_a_small_sphere_in_water_um2_per_um3": {"400 to 700 nm": 10, "700 to 1350 nm": 18}, "mean_interband_ε2_from_800_to_2500_nm": 4.0}, "structure": {"cell": {"a": 19.174, "b": 4.403, "c": 8.828, "beta": 102.9}, "sites": [["La", "4i", 0.1603, 0, 0.0733], ["La", "4i", 0.1632, 0, 0.5903], ["La", "4i", 0.4972, 0, 0.2331], ["Sb", "4i", 0.3335, 0, 0.6658], ["P", "2a", 0, 0, 0], ["Se", "2c", 0, 0, 0.5], ["Se", "4i", 0.3311, 0, 0.1646]], "relaxed_in": "r²SCAN+rVV10", "starting_structure": "a calculated one from the Alexandria database"}, "ground_state": {"method": "r²SCAN+rVV10", "program": "dft", "energy_above_hull_meV_per_atom": 25, "magnetic_order": "none"}, "notes_on_the_results": {"notes": ["The free electrons' plasma energy is 3.09 eV (3.4 at 11° from a, 3.1 along b and 2.7 at 24° from c). The plasmon is given for light polarised in the direction in which the crystal conducts best. With the transitions between bands, the lowest plasmon lies at 1.37 eV, where that polarisation's ε₁ rises through zero and ε₂, with the free electrons' part, is 1.1.", "Up to 8 eV, the mean ε₂ of the transitions between bands has a local peak of 8.4 at 4.3 eV. For light polarised in the direction in which the crystal conducts best, the ε₂ of the transitions between bands is already over 1 at 0.3 eV, the lowest energy that is looked at, so no onset is given. But it falls under 1 higher up. Counting only energies below 5 eV, it stays there longest from 1.21 eV, and that stretch ends at 1.68 eV. It stays under 1 from the plasmon up to 1.68 eV, which is a clear window of 0.31 eV.", "At 633 nm, depending on the polarisation, the reflectance runs from 23 to 26%, a contrast of 2 points by the unrounded values.", "Between 0.5 and 5 eV, a small sphere of it in water absorbs with its most prominent peak at 1.21 eV, where its cross-section for each volume is 72 μm² per μm³ and ε is −3.3 + 1.5i for the polarisation that absorbs most. The sphere's plasmon needs ε₁ near −3.5 and a small ε₂.", "From 6.50 eV to 6.77 eV, ε₁ is negative for one polarisation and positive for another. But to count as hyperbolic it has to be larger in size than ε₂ in both, and no such range is 0.05 eV wide. Within that stretch it comes nearest at 6.66 eV, where ε is −1.0 + 8.1i at 50° from a and 1.1 + 8.0i at 37° from c."]}, "run_times": {"this_property": ["r²SCAN+rVV10 single point with independent-particle optics (12 atoms, 200 k-points, 100-point k-mesh for the optics, 246 bands, k·p interpolation between the k-points): 2.7 min on 16 vCPUs (AMD EPYC)."]}}